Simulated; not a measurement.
{"formula": "Sc2Mg", "space_group": "P-3m1", "property": "electric field gradients and quadrupole couplings", "method": {"name": "r²SCAN", "program": "dft", "known_error": "In our tests on 74 crystals, none a known magnet or with a U, 83 quadrupole couplings lay typically 10% from the measured ones, but small ones can be far off, and in four salts with nearly degenerate d orbitals Fe's Mössbauer splittings were mostly 1.6 to 3 times too large."}, "notes": ["The gradients are for atoms at rest. Vzz is the tensor's principal value of largest size. A coupling is the size of eQVzz/h, for the isotope's tabulated quadrupole moment Q (Stone, IAEA, INDC(NDS)-0833, 2021).", "The gradients are those of the magnetic state, whose order, uneven filling of the orbitals or slight distortion can give a site a gradient or an asymmetry that the structure's symmetry forbids. Where it makes a site's atoms differ, the largest is given. An NQR line leaves out the hyperfine field of that order, which would split it.", "The remaining notes are on the crystal's structure and ground state.", "r²SCAN can give a metal moments that are too large, or that the real one lacks, and can choose the wrong order."], "caution": "Some of these results are doubtful; see the notes after them.", "structure": {"cell": {"a": 3.265, "c": 7.943}, "sites": [["Sc", "2d", "1/3", "2/3", 0.3368], ["Mg", "1a", 0, 0, 0]], "relaxed_in": "r²SCAN", "starting_structure": "a calculated one from the Alexandria database"}, "values": {"sites": {"Sc": {"Vzz_1e21_V_per_m2": 0.64, "asymmetry": 0.0, "Vzz_axis": "along c", "isotope": "45Sc", "quadrupole_coupling_size_MHz": 3.42, "highest_NQR_line_MHz": 0.733}, "Mg": {"Vzz_1e21_V_per_m2": -1.67, "asymmetry": 0.0, "isotope": "25Mg", "quadrupole_coupling_size_MHz": 8.06, "highest_NQR_line_MHz": 2.42}}}, "ground_state": {"method": "r²SCAN", "program": "dft", "energy_above_hull_meV_per_atom": 36, "magnetic_order": "ferromagnetic", "kind_of_order_is_decided_in_this_method": false}, "notes_on_the_results": {"notes": ["At Mg, a coarser mesh of k-points may change the gradient by up to a quarter, or by 0.04 × 10²¹ V/m² where it is small.", "The remaining notes are on the crystal's structure and ground state.", "Another structure of this formula, one from the Materials Project in space group Cmcm, lies 29 meV per atom below the crystal.", "The magnetic order is undecided, since the lowest states are too close to rank with confidence."]}, "run_times": {"this_property": ["r²SCAN single point with electric field gradients, 2 runs (3 atoms, spin-polarised): 41 s (6,084 k-points) and 65 s (15,552 k-points) on 16 vCPUs (Intel Xeon)."]}}